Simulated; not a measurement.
{"formula": "CsLiCeCl5", "space_group": "C2/c", "property": "electric field gradients and quadrupole couplings", "method": {"name": "r²SCAN+U (U = 1 eV on Ce)", "program": "dft", "known_error": "In our tests on 74 crystals, none a known magnet or with a U, 83 quadrupole couplings lay typically 10% from the measured ones, but small ones can be far off, and in four salts with nearly degenerate d orbitals Fe's Mössbauer splittings were mostly 1.6 to 3 times too large."}, "notes": ["The gradients are for atoms at rest. Vzz is the tensor's principal value of largest size. A coupling is the size of eQVzz/h, for the isotope's tabulated quadrupole moment Q (Stone, IAEA, INDC(NDS)-0833, 2021). A site's number counts its element's sites in the structure's order.", "Spin–orbit coupling is left out, which can move the gradients at and beside Ce. In our tests it moved some heavy elements' by next to nothing, and Bi's in Bi₂Se₃ by over half.", "The gradients are those of the magnetic state, whose order, uneven filling of the orbitals or slight distortion can give a site a gradient or an asymmetry that the structure's symmetry forbids. Where it makes a site's atoms differ, the largest is given. An NQR line leaves out the hyperfine field of that order, which would split it.", "The remaining notes are on the crystal's structure and ground state.", "In our tests on UO₂, CeO₂ and CeF₃, the gap in r²SCAN+U was about 1 to 3 eV too narrow (against the measured gaps in Chen and Kaltsoyannis, J. Phys. Chem. C 126, 11426, 2022; Lukens et al., Chemical Science, 2023; and Itoh et al., Journal of Luminescence, 2009).", "r²SCAN+U can choose the wrong magnetic order, or give one to a crystal that really has none."], "caution": "Some of these results are doubtful; see the notes after them.", "values": {"sites": {"Cs": {"Vzz_1e21_V_per_m2": 7.91, "asymmetry": 0.07, "isotope": "133Cs", "quadrupole_coupling_size_MHz": 0.656, "highest_NQR_line_MHz": 0.141}, "Li": {"Vzz_1e21_V_per_m2": -0.022, "asymmetry": 0.91, "isotope": "7Li", "quadrupole_coupling_size_MHz": 0.021, "highest_NQR_line_MHz": 0.012}, "Ce": {"Vzz_1e21_V_per_m2": null}, "Cl1": {"Vzz_1e21_V_per_m2": 4.34, "asymmetry": 0.45, "Vzz_axis": "along c", "isotope": "35Cl", "quadrupole_coupling_size_MHz": 8.58, "highest_NQR_line_MHz": 4.43}, "Cl2": {"Vzz_1e21_V_per_m2": 3.36, "asymmetry": 0.41, "Vzz_axis": "at 30° to its shortest bond (to Li)", "isotope": "35Cl", "quadrupole_coupling_size_MHz": 6.63, "highest_NQR_line_MHz": 3.41}, "Cl3": {"Vzz_1e21_V_per_m2": 4.08, "asymmetry": 0.19, "Vzz_axis": "at 20° to its shortest bond (to Li)", "isotope": "35Cl", "quadrupole_coupling_size_MHz": 8.05, "highest_NQR_line_MHz": 4.05}}}, "structure": {"cell": {"a": 9.242, "b": 12.48, "c": 10.384, "beta": 112.85}, "sites": [["Cs", "4e", 0, 0.3469, 0.25], ["Li", "4e", 0, 0.6917, 0.25], ["Ce", "4a", 0, 0, 0], ["Cl", "4e", 0, 0.0762, 0.25], ["Cl", "8f", 0.0994, 0.2021, 0.6085], ["Cl", "8f", 0.1953, 0.426, 0.9162]], "relaxed_in": "r²SCAN+U (U = 1 eV on Ce)", "starting_structure": "a calculated one from the Alexandria database"}, "ground_state": {"method": "r²SCAN+U", "program": "dft", "energy_above_hull_meV_per_atom": 47, "magnetic_order": "antiferromagnetic", "kind_of_order_is_decided_in_this_method": false}, "notes_on_the_results": {"notes": ["In 10²¹ V/m², Vzz comes out as +4.35 (asymmetry 0.98) at Ce. That isn't given as a value, since the f shell may be partly filled, and this calculation can't be relied on for which of its orbitals are filled.", "By Löwdin's projections, Cl1's p orbital along the axis of Vzz holds 1.74 electrons, and the two across it 1.85 each on average; Cl2's p orbital along the axis of Vzz holds 1.81 electrons, and the two across it 1.87 each on average; Cl3's p orbital along the axis of Vzz holds 1.81 electrons, and the two across it 1.88 each on average. These counts move charge from anions to cations, so they compare only between sites with like neighbours, and to about 0.03 electron. In our tests an imbalance of under 0.2 electron followed the gradient poorly.", "Where the asymmetry is near 1, Vzz's sign and axis say little.", "The remaining notes are on the crystal's structure and ground state.", "The magnetic order is undecided, since the lowest states are too close to rank with confidence.", "The gap depends on the order: in r²SCAN+U and on the same k-points, another state, with a net moment of 1.0 μB per formula unit, has a gap that is 0.06 eV narrower.", "The electrons with a U may settle in several states, and this is the lowest that a search found in this cell."]}, "run_times": {"this_property": ["r²SCAN+U single point with electric field gradients (16 atoms, 84 k-points, spin-polarised): 1.9 min on 16 vCPUs (Intel Xeon).", "r²SCAN+U single point (16 atoms, 84 k-points, spin-polarised): 1.8 min on 16 vCPUs (Intel Xeon).", "Together these used 60 vCPU-minutes."]}}